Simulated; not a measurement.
{"subject": "Diffusion of one O adatom on bare Ge(100), with buckled dimers (p(2×2))", "series": ["Adatoms on bare Ge(100), with buckled dimers (p(2×2)), in which the adatom changes", "O adatoms on bare faces of compounds and semiconductors, in which the substrate changes"], "substrate": "The cell has Ge₅₆H₁₆ and one adatom, in 11.31 × 11.31 Å at 90°, and is 25.2 Å high. The slab was cut from the bulk crystal, with 7 atomic layers and an H-capped back. The lowest 2 layers and their H are held. Its lattice constants are r²SCAN+rVV10's. The p(2×2) buckling stands in for the real face's closely related c(4×2). The clean slab was relaxed in each semilocal method, also from one random shake, after which it distorted by up to 0.13 Å in PBEsol (which lowers the cell by 0.02 eV). Each method keeps its own lowest structure, and the others' began from r²SCAN+rVV10's.", "method": {"r²SCAN+rVV10": "Plane-wave PAW in the DFT code, with a cutoff of 570 eV (the middle of a smooth one), 2 × 2 k-points shifted off Γ, Gaussian smearing of 0.01 eV extrapolated to zero, and a dipole correction. Spin is collinear, with a free moment. Each site and saddle is converged to 0.03 eV/Å on DFT's own forces, and each saddle's DFT curvature along its path is negative or nearly zero, unless a doubt says otherwise. Forces had an SCF tolerance of 1e-6 eV an atom, which is looser than the default. Each energy had the default, and the program's search for lower electronic states.", "rev-vdW-DF2": "Converged in the same way in the same cell, with a cutoff of 510 eV. r²SCAN+rVV10's points didn't give its barriers, so it had a search of its own, from those paths.", "PBEsol": "Converged in the same way in the same cell, with a cutoff of 510 eV. r²SCAN+rVV10's points didn't give its barriers, so it had a search of its own, from those paths.", "HSE06+D3(BJ)": "Single points on r²SCAN+rVV10's structures, at 510 eV, with the search for lower electronic states. D3 has its published weights, under which its coefficients can jump along a path, so the barriers are HSE06's without it. Only each route's highest saddle was repeated.", "search": "The learned potential PET-MAD-S v1.6.0, corrected to this case's 344 r²SCAN+rVV10 points, proposed the structures. From 19 unlike places it found 36 sites and traced 204 paths between sites. Exchange with the surface's atoms isn't covered. Every energy here is DFT's, but which sites a saddle joins, and the stability of each point in other directions, rest on that corrected potential. Further rounds let routes stop at minima beneath the surface that lie above the lowest site, but DFT converged no lower route, so the sites and routes are the earlier rounds'.", "left_out": "The energies have no zero-point or thermal part, and no spin–orbit coupling. The cell is neutral, and the surface has no defects but those named."}, "known_errors": ["Against 87 measured barriers on flat faces, mostly of metals, r²SCAN+rVV10's median error is 26% (0.08 eV), more often too high than too low, which misses our mark of 20%. Between cases that share an adatom or a substrate and differ by over 0.1 eV, it has the right order in 169 of 186 pairs, with a mean error of 47% of the mean difference. The measurements have errors too, and those of different laboratories sometimes differ severalfold. Only 9 of them aren't on metals (Ge(001), Si(001), TiO2(110), graphene), and there the median error is 31% (0.09 eV), or 26% in PBEsol.", "Against 26 measured adsorption energies of metal atoms, nearly all on metals, r²SCAN+rVV10's median error is 26% (0.53 eV; always guessing the measured median gives 15%), and it binds too strongly in 21. That misses our mark of 10%.", "A harder search from other starts, begun on another potential, was made for 19 random cases of this sort (4 slower ones, on the less symmetric faces above all, had not ended, and may do worse). It changed 1 of 18 barriers by over 0.03 eV (+0.12 eV), and 3 more had a value in only one of the searches. Rearranged structures are only met by chance, and it met one over 0.1 eV below the usual search's lowest in 4 of those cases. In one its lowest site was 0.1 eV (3%) lower.", "Thicker or wider slabs of this sort weren't tried with an adatom."], "meanings": "An adsorption energy is from the clean slab and the free atom, and is negative where the atom binds. A barrier for hopping is the highest saddle on the lowest route that was found from the adatom's lowest site to a copy of it, less that site's energy. A structure counts as rearranged, and not as a site, if an atom of the slab has left its place, or if the adatom lies over 2 Å below where it would touch the slab from above (by covalent radii).", "doubts": ["Some of these results are doubtful; see the notes after them."], "energies_eV": {"barrier for hopping, in the easiest direction": {"r²SCAN+rVV10": 1.765, "HSE06": 1.875}, "barrier for hopping, in any other direction": {"r²SCAN+rVV10": 2.282, "HSE06": 2.391}, "adsorption energy": {"r²SCAN+rVV10": -5.342, "rev-vdW-DF2": -5.568, "PBEsol": -5.755, "HSE06+D3(BJ)": -5.075}}, "not_found": ["rev-vdW-DF2 has no barrier for hopping in the easiest direction, as its search ended with no route whose site and highest saddle it had both matched to converged ones.", "PBEsol has no barrier for hopping in the easiest direction, as its search ended with no route whose site and highest saddle it had both matched to converged ones."], "agreement_between_methods": ["The barrier for hopping spans 0.110 eV among these 2 methods, or 6% of their mean size.", "The adsorption energy spans 0.680 eV among these 4 methods, or 13% of their mean size.", "They agree on the sign of each energy that more than one of them gives."], "rates_per_second": {"about": "At 25, 100, 250 and 400 °C, for crossing one copy of that saddle from the site that its barrier counts from, by transition-state theory with no tunnelling or recrossing. Every method takes r²SCAN+rVV10's prefactors, which treat the adatom alone, on a held slab, as a quantum harmonic oscillator. The prefactors haven't been checked against measurements, and an error of 0.1 eV in a barrier changes a rate 49-fold at 25 °C and 5.6-fold at 400 °C.", "hopping, in the easiest direction": {"prefactor": "1.4e13, 1.3e13, 1.3e13, 1.3e13 (from vibrations of 4.5, 8.3 and 21.7 THz at the site, and 3.3 and 20.1 THz across the saddle)", "r²SCAN+rVV10": "2.1e-17, 1.9e-11, 1.3e-4, 7.7e-1", "HSE06": "2.9e-19, 6.4e-13, 1.1e-5, 1.2e-1", "fastest_over_slowest": "72, 31, 11, 6.7"}, "hopping, in any other direction": {"prefactor": "1.4e13, 1.3e13, 1.3e13, 1.3e13 (assumed to be that for hopping in the easiest direction, so these rates may be tenfold off or more)", "r²SCAN+rVV10": "3.8e-26, 2.0e-18, 1.3e-9, 1.0e-4", "HSE06": "5.4e-28, 6.8e-20, 1.2e-10, 1.6e-5", "fastest_over_slowest": "70, 30, 11, 6.5"}}, "routes_in_r²SCAN+rVV10": {"barrier for hopping, in the easiest direction": "The route runs along the dimer rows. On the corrected potential the route has 18 moves, of 0.0, 2.2, 0.3, 0.1, 1.4, 0.1, 0.3, 0.3, 0.1, 1.8, 0.3, 0.3, 0.1, 1.4, 0.1, 0.3, 2.2 and 0.0 Å, and advances by (5.7, 5.6) Å. A move of under 0.3 Å is the surface's own rearrangement, such as a dimer's flip.", "barrier for hopping, in any other direction": "The route runs across the dimer rows. On the corrected potential the route has 12 moves, of 0.2, 0.1, 2.1, 0.3, 0.4, 1.8, 1.5, 1.7, 0.4, 0.3, 2.1 and 0.0 Å, and advances by (5.7, -5.7) Å. A move of under 0.3 Å is the surface's own rearrangement, such as a dimer's flip."}, "sites_and_saddles_in_r²SCAN+rVV10": {"lowest site": {"nearest_neighbours_A": "1 Ge at 1.74, 1 Ge at 1.85", "height_over_the_clean_slab's_outermost_atom_A": 0.24, "most_displaced_atom_of_the_slab": "Ge, by 0.53 Å", "adatom's_Bader_charge_e": -1.26, "adatom's_Hirshfeld_moment_muB": 0.0, "highest_filled_and_lowest_empty_level_at_the_sampled_k_points_from_the_vacuum_eV": {"r²SCAN+rVV10": [-5.0, -4.46], "HSE06+D3(BJ)": [-5.12, -4.23]}, "atoms_around_the_adatom_A": "O 0.00 0.00 0.00; Ge -1.00 1.00 -1.00; Ge 1.31 -1.31 -0.04; Ge 2.79 -0.14 -1.81; Ge 0.13 -2.79 -1.81; Ge 0.27 2.88 -1.88; Ge -2.88 -0.27 -1.88; Ge 1.48 1.30 -3.38; Ge -1.30 -1.48 -3.38"}, "saddle of the hop in the easiest direction": {"energy_over_the_lowest_site_eV": 1.765, "nearest_neighbours_A": "1 Ge at 1.69", "height_over_the_clean_slab's_outermost_atom_A": 0.61, "most_displaced_atom_of_the_slab": "Ge, by 0.98 Å, with its neighbours 1 Ge at 2.50, 1 Ge at 2.54, 1 Ge at 2.55 Å", "adatom's_Bader_charge_e": -1.0, "adatom's_Hirshfeld_moment_muB": 0.32, "highest_filled_and_lowest_empty_level_at_the_sampled_k_points_from_the_vacuum_eV": {"r²SCAN+rVV10": [-5.16, -4.74], "HSE06+D3(BJ)": [-5.27, -4.52]}, "adatom's_rough_share_of_the_motion_along_the_path": 0.68, "atoms_around_the_adatom_A": "O 0.00 0.00 0.00; Ge -0.28 1.26 -1.10; Ge -1.57 -0.65 -2.26; Ge -3.16 -1.57 -0.55; Ge 1.56 2.44 -2.24; Ge -2.16 3.04 -0.87; Ge 0.06 -1.99 -3.54; Ge 3.33 -2.42 -0.59"}, "saddle of the hop in another direction": {"energy_over_the_lowest_site_eV": 2.282, "nearest_neighbours_A": "2 Ge at 1.87", "height_over_the_clean_slab's_outermost_atom_A": -1.57, "most_displaced_atom_of_the_slab": "Ge, by 0.88 Å", "adatom's_Bader_charge_e": -1.24, "adatom's_Hirshfeld_moment_muB": 0.0, "highest_filled_and_lowest_empty_level_at_the_sampled_k_points_from_the_vacuum_eV": {"r²SCAN+rVV10": [-4.77, -4.47], "HSE06+D3(BJ)": [-4.71, -4.32]}, "adatom's_rough_share_of_the_motion_along_the_path": 0.23, "atoms_around_the_adatom_A": "O 0.00 0.00 0.00; Ge -0.27 0.37 -1.81; Ge -1.31 1.05 0.82; Ge 1.88 -1.48 0.22; Ge -2.09 2.30 -1.56; Ge -0.58 3.36 0.82; Ge -1.21 -1.61 -2.90; Ge 1.71 1.32 -2.89; Ge -3.38 0.08 1.82; Ge 0.99 -3.70 0.82; Ge 3.63 -0.46 1.72; Ge -2.59 -2.98 -1.36"}}, "in_the_other_searches": {"rev-vdW-DF2": {"lowest site": {"nearest_neighbours_A": "1 Ge at 1.77, 1 Ge at 1.87", "size_of_the_adatom's_moment_muB": 0.0}}, "PBEsol": {"lowest site": {"nearest_neighbours_A": "1 Ge at 1.75, 1 Ge at 1.85", "size_of_the_adatom's_moment_muB": 0.0}}}, "clean_surface": {"band_edges_on_a_Γ_centred_2x2_mesh_from_the_vacuum_eV": {"r²SCAN+rVV10": [-4.95, -4.65], "HSE06+D3(BJ)": [-5.05, -4.41]}, "the_same_at_the_k_points_of_the_adatom's_runs,_which_can_miss_the_edges": {"r²SCAN+rVV10": [-5.0, -4.58], "HSE06+D3(BJ)": [-5.1, -4.34]}}, "free_atom": {"moment_muB": {"r²SCAN+rVV10": 2.0, "rev-vdW-DF2": 2.0, "PBEsol": 2.0, "HSE06+D3(BJ)": 2.0}}, "notes_on_the_results": {"doubts": ["The search in r²SCAN+rVV10, rev-vdW-DF2 and PBEsol stopped at its limit of paths or time, with rival routes untraced, so a barrier may be too high, and the direction that is called the easiest is only the easiest that was found.", "At the saddle of the hop in the easiest direction an atom far from the adatom has moved by 0.9 Å, so its energy probably depends on the cell's size.", "For the saddle of the hop in another direction, the program warned in HSE06+D3(BJ) that D3's coefficients switch near this geometry, which affects the adsorption energy.", "For the saddle of the hop in another direction, the program warned in HSE06+D3(BJ) that the gap may close between the k-points."]}, "run_times": ["r²SCAN+rVV10 relaxation of a clean slab (72 atoms): 146 s on 16 vCPUs (AMD EPYC).", "search for sites and paths on the learned potential PET-MAD-S v1.6.0 (73 atoms): 1,756 s on 8 vCPUs (AMD EPYC).", "r²SCAN+rVV10 single points that steer the search in the DFT code, 50 runs (73 atoms): 101 to 1,242 s each on 16 vCPUs (AMD EPYC, AMD EPYC 9755, Intel Xeon).", "search for sites and paths on the learned potential PET-MAD-S v1.6.0, corrected to the DFT points so far, 29 runs (73 atoms): 1,528 to 10,785 s each on 16 vCPUs (AMD EPYC, Intel Xeon).", "r²SCAN+rVV10 points that settle a minimum, and its search for lower states, in the DFT code, 2 runs (73 atoms): 305 to 363 s each on 16 vCPUs (AMD EPYC).", "r²SCAN+rVV10 points that settle a saddle, and its search for lower states, in the DFT code, 17 runs (73 atoms): 339 to 5,268 s each on 16 vCPUs (AMD EPYC, Intel Xeon).", "r²SCAN+rVV10 single points that steer the search in the DFT code, 16 runs (73 atoms): 13 to 33 s each on one H100.", "r²SCAN+rVV10 points that settle a saddle, and its search for lower states, in the DFT code, 14 runs (73 atoms): 45 to 221 s each on one H100.", "r²SCAN+rVV10 single point of a clean slab, with the search for lower states, in the DFT code (72 atoms): 189 s on 16 vCPUs (AMD EPYC).", "r²SCAN+rVV10 states of a free atom in the DFT code (1 atoms): 51 s on 8 vCPUs (AMD EPYC).", "r²SCAN+rVV10 single point of a clean slab, for its band edges, in the DFT code (72 atoms): 8 s on one H100.", "r²SCAN+rVV10 single points for the adatom's vibrations in the DFT code, 2 runs (73 atoms): 19 to 30 s each on one H100.", "rev-vdW-DF2 relaxation of a clean slab, 2 runs (72 atoms): 37 to 147 s each on 16 vCPUs (AMD EPYC).", "rev-vdW-DF2 single point of a clean slab, with the search for lower states, in the DFT code (72 atoms): 95 s on 16 vCPUs (AMD EPYC).", "rev-vdW-DF2 states of a free atom in the DFT code (1 atoms): 38 s on 8 vCPUs (AMD EPYC).", "rev-vdW-DF2 points that settle a minimum, and its search for lower states, in the DFT code, 4 runs (73 atoms): 30 to 63 s each on one H100.", "rev-vdW-DF2 points that settle a saddle, and its search for lower states, in the DFT code, 16 runs (73 atoms): 37 to 116 s each on one H100.", "rev-vdW-DF2 single points that steer the search in the DFT code, 43 runs (73 atoms): 12 to 33 s each on one H100.", "PBEsol relaxation of a clean slab, 2 runs (72 atoms): 24 to 127 s each on 16 vCPUs (AMD EPYC).", "PBEsol single point of a clean slab, with the search for lower states, in the DFT code (72 atoms): 81 s on 16 vCPUs (AMD EPYC).", "PBEsol states of a free atom in the DFT code (1 atoms): 16 s on 8 vCPUs (AMD EPYC).", "PBEsol points that settle a minimum, and its search for lower states, in the DFT code, 3 runs (73 atoms): 29 to 68 s each on one H100.", "PBEsol points that settle a saddle, and its search for lower states, in the DFT code, 19 runs (73 atoms): 38 to 124 s each on one H100.", "PBEsol single points that steer the search in the DFT code, 52 runs (73 atoms): 13 to 33 s each on one H100.", "HSE06+D3(BJ) single point of a clean slab, with the search for lower states, in the DFT code (72 atoms): 41 s on one H200.", "HSE06+D3(BJ) states of a free atom in the DFT code (1 atoms): 41 s on 8 vCPUs (AMD EPYC).", "HSE06+D3(BJ) single point of a clean slab, for its band edges, in the DFT code (72 atoms): 12 s on one H200.", "HSE06+D3(BJ) single points, with the search for lower states, in the DFT code (73 atoms): 128 s on one H100."]}